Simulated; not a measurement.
{"material": "amorphous Al₅₄Si₄₆ oxynitride with 14% N", "family": "silicate glasses and oxynitrides", "design": {"base": "Si", "second": "Al", "second_percent": 54, "third": null, "third_percent": 0, "fourth": null, "fourth_percent": 0, "nitrogen": 14}, "nominal_atomic_percent": {"Al": 20.64, "N": 8.65, "O": 53.14, "Si": 17.58}, "method": "One cell of this glass, which learned potentials quenched from the melt and DFT then relaxed. One cell's values scatter about the glass's. Springs kept the hot anions from pairing. So fast a quench leaves more disorder than a real glass has, and the composition may really crystallise or unmix. VASP then calculated the cells in r²SCAN+rVV10 at one k-point, without spin. A cell counts as relaxed if no force is over 0.15 eV/Å. A learned potential proposes how the ions follow a strain or a field, and directions in which it slides are pinned. That can leave one cell's modulus a fifth too high. The moduli are Voigt's averages, an upper bound. Neighbours are counted within 1.32 times the cation's usual distance to its three nearest anions, and their means are over the cations. The mean bond length averages each kind of bond's median. The formation energy is from the elements' crystals and molecules, whose runs had their own cutoff and k-meshes, with no correction. The electrons' responses are plain r²SCAN's. The spectrum is of independent electrons on a finer mesh, with the empty bands raised by HSE06's shift. Tauc's line is fitted where α is 30,000 to 200,000 per cm, and no gap is given where it ends well below the cells' lowest transitions. The index is at 633 nm, from ε∞ in a finite field, with that spectrum's dispersion.", "check_against_measurements": {"summary": "Against measurements on dense films and bulk glasses of oxides and oxynitrides, this method's mean error, and its root-mean-square error in a change, were: density 1% low and 5% (45 cases); Young's modulus 18% low and 21% (29 cases); index 1% high and 3% (34 cases); dielectric constant κ 3% low and 37% (76 cases); Tauc gap 13% low and 23% (31 cases, and 1 with no value). Over amorphous materials of all sorts, they were 1% high and 2% for 50 bond lengths, and 1% high and 13% for 53 coordination numbers. No formation energy or thermal conductivity was compared.", "properties": {"density": {"bar": "met", "least_change_taken_as_resolved": "12%"}, "Young's modulus": {"bar": "missed, with an error in a change of 21% (23% among films), against a bar of 11% and 64% for predicting no change", "least_change_taken_as_resolved": "26%"}, "refractive index": {"bar": "missed, with an error in a change of 4.1% among films, against a bar of 3.5% and 19% for predicting no change", "least_change_taken_as_resolved": "7%"}, "dielectric constant κ": {"bar": "missed, with an error in a change of 37% (45% among films), against a bar of 15% and 90% for predicting no change", "least_change_taken_as_resolved": "57%"}, "Tauc gap": {"bar": "missed, with an error in a change of 23%, against a bar of 9% and 39% for predicting no change", "least_change_taken_as_resolved": "26%"}, "mean bond length": {"bar": "missed, with an error in a change of 2.7% among films, against a bar of 2% and 22% for predicting no change", "least_change_taken_as_resolved": "4%"}, "mean coordination number": {"bar": "missed, with an error in a change of 13% (15% among films), against a bar of 10% and 69% for predicting no change", "least_change_taken_as_resolved": "17%"}}}, "atoms_in_the_cell": {"Al": 21, "N": 9, "O": 54, "Si": 18}, "density_g_per_cm3": 2.716, "youngs_modulus_gpa": 122.309, "mean_coordination": 4.179, "mean_bond_length_angstrom": 1.742, "formation_energy_ev_per_atom": -2.735, "bulk_modulus_gpa": 78.339, "shear_modulus_gpa": 49.327, "failures": [], "structure_from_the_learned_potential": {"cubic_cell_side_angstrom": 10.814, "positions_angstrom": {"Al": [[0.713, 5.425, 0.374], [1.382, 10.353, 9.605], [1.099, 2.788, 9.391], [0.34, 2.879, 6.75], [9.249, 1.364, 7.939], [9.146, 3.09, 0.123], [8.933, 0.162, 10.315], [3.057, 7.123, 10.04], [1.076, 8.069, 0.646], [5.373, 10.042, 8.382], [3.099, 3.656, 2.852], [10.635, 6.707, 5.372], [0.166, 1.496, 3.758], [9.732, 7.252, 2.493], [8.93, 6.715, 7.51], [6.937, 5.324, 4.51], [2.492, 6.282, 4.511], [0.931, 9.17, 3.758], [7.957, 8.245, 5.09], [6.242, 7.158, 9.579], [8.661, 2.933, 3.171]], "N": [[0.463, 0.642, 2.087], [2.014, 1.21, 10.325], [0.056, 8.707, 2.081], [2.645, 6.375, 8.396], [10.714, 6.477, 7.192], [4.598, 10.737, 9.932], [8.332, 8.298, 6.845], [2.324, 9.0, 10.496], [8.496, 7.015, 1.203]], "O": [[1.9, 4.153, 10.513], [6.598, 7.149, 4.644], [1.166, 7.538, 4.498], [2.13, 2.581, 1.925], [1.939, 4.938, 3.364], [6.694, 8.834, 9.022], [10.752, 5.707, 2.103], [4.047, 9.722, 7.34], [9.08, 0.608, 6.381], [5.055, 9.145, 3.994], [6.866, 3.348, 7.115], [8.745, 10.53, 1.17], [9.727, 4.803, 10.584], [5.55, 4.62, 5.251], [7.152, 5.279, 2.769], [8.877, 10.368, 8.695], [0.186, 1.779, 8.21], [6.685, 10.624, 7.391], [4.383, 0.771, 3.616], [10.666, 10.246, 10.565], [10.491, 3.231, 2.957], [8.012, 3.731, 4.659], [2.828, 0.63, 5.721], [3.342, 1.399, 8.123], [8.221, 2.913, 1.528], [4.634, 7.995, 10.351], [4.316, 4.149, 7.53], [10.698, 7.005, 10.524], [4.193, 2.739, 10.273], [10.485, 5.109, 4.702], [8.039, 9.827, 4.423], [5.033, 2.04, 5.977], [2.085, 6.581, 0.663], [4.263, 9.832, 1.592], [0.671, 2.291, 5.206], [9.118, 1.363, 3.865], [1.13, 4.043, 7.91], [5.88, 7.449, 2.167], [9.377, 3.14, 7.031], [8.692, 1.833, 9.693], [2.511, 9.683, 3.472], [5.484, 6.468, 8.16], [1.553, 10.281, 7.887], [0.044, 2.549, 0.132], [4.152, 5.337, 9.988], [10.692, 10.404, 4.509], [8.137, 5.525, 6.34], [8.322, 6.665, 9.19], [6.492, 5.986, 0.073], [9.341, 7.407, 4.241], [4.02, 4.366, 1.58], [3.354, 2.985, 4.376], [4.024, 6.726, 3.949], [2.126, 5.53, 5.994]], "Si": [[9.122, 0.07, 4.894], [2.913, 0.034, 7.229], [5.376, 3.552, 6.433], [9.132, 6.406, 10.574], [0.321, 4.659, 3.344], [1.406, 5.708, 7.436], [6.939, 6.356, 1.57], [3.653, 1.313, 9.727], [1.213, 1.688, 0.999], [4.176, 5.558, 8.304], [3.595, 4.114, 0.075], [8.155, 3.893, 6.317], [3.99, 9.457, 0.058], [5.317, 7.603, 3.672], [7.749, 9.496, 7.838], [10.319, 10.233, 1.438], [3.882, 1.595, 4.929], [4.019, 10.08, 3.176]]}}, "structure_relaxed_by_dft": {"cubic_cell_side_angstrom": 10.803, "positions_angstrom": {"Al": [[0.711, 5.415, 0.375], [1.378, 10.343, 9.595], [1.107, 2.793, 9.381], [0.359, 2.881, 6.744], [9.262, 1.358, 7.934], [9.134, 3.086, 0.115], [8.911, 0.155, 10.309], [3.071, 7.101, 10.045], [1.075, 8.06, 0.642], [5.363, 10.014, 8.374], [3.106, 3.66, 2.853], [10.626, 6.701, 5.367], [0.16, 1.497, 3.759], [9.719, 7.239, 2.498], [8.911, 6.709, 7.504], [6.941, 5.326, 4.519], [2.486, 6.269, 4.498], [0.934, 9.157, 3.75], [7.942, 8.238, 5.079], [6.245, 7.149, 9.564], [8.635, 2.915, 3.16]], "N": [[0.448, 0.653, 2.087], [2.019, 1.209, 10.321], [0.056, 8.696, 2.082], [2.649, 6.392, 8.378], [10.695, 6.48, 7.187], [4.599, 10.725, 9.92], [8.324, 8.292, 6.832], [2.327, 8.993, 10.491], [8.481, 7.023, 1.199]], "O": [[1.905, 4.148, 10.513], [6.584, 7.142, 4.649], [1.16, 7.521, 4.472], [2.143, 2.577, 1.928], [1.933, 4.926, 3.361], [6.685, 8.823, 9.009], [10.736, 5.701, 2.105], [4.037, 9.688, 7.33], [9.066, 0.591, 6.385], [5.041, 9.139, 4.006], [6.865, 3.352, 7.13], [8.723, 10.495, 1.172], [9.715, 4.802, 10.567], [5.552, 4.619, 5.259], [7.144, 5.293, 2.779], [8.866, 10.353, 8.689], [0.203, 1.777, 8.199], [6.663, 10.612, 7.375], [4.399, 0.78, 3.608], [10.655, 10.248, 10.555], [10.472, 3.22, 2.955], [7.996, 3.713, 4.653], [2.838, 0.621, 5.707], [3.339, 1.385, 8.109], [8.2, 2.921, 1.516], [4.638, 7.99, 10.331], [4.302, 4.135, 7.531], [10.684, 7.006, 10.517], [4.196, 2.747, 10.248], [10.468, 5.101, 4.704], [8.007, 9.818, 4.412], [5.051, 2.031, 5.973], [2.08, 6.573, 0.666], [4.263, 9.817, 1.592], [0.69, 2.291, 5.198], [9.105, 1.36, 3.869], [1.133, 4.053, 7.915], [5.878, 7.464, 2.167], [9.382, 3.131, 7.018], [8.692, 1.828, 9.675], [2.504, 9.697, 3.464], [5.488, 6.453, 8.144], [1.544, 10.262, 7.88], [0.046, 2.556, 0.131], [4.137, 5.35, 9.978], [10.67, 10.379, 4.498], [8.134, 5.519, 6.319], [8.3, 6.661, 9.183], [6.476, 5.98, 0.077], [9.321, 7.392, 4.24], [4.036, 4.368, 1.585], [3.367, 2.994, 4.382], [4.016, 6.709, 3.93], [2.11, 5.529, 5.983]], "Si": [[9.101, 0.063, 4.891], [2.906, 0.02, 7.213], [5.375, 3.549, 6.44], [9.117, 6.403, 10.566], [0.313, 4.647, 3.345], [1.403, 5.726, 7.431], [6.93, 6.362, 1.569], [3.657, 1.313, 9.716], [1.212, 1.693, 1.005], [4.166, 5.559, 8.286], [3.601, 4.118, 0.078], [8.153, 3.879, 6.308], [3.988, 9.448, 0.056], [5.308, 7.597, 3.674], [7.741, 9.49, 7.82], [10.305, 10.221, 1.446], [3.892, 1.597, 4.926], [4.017, 10.077, 3.171]]}}, "run_times": ["melt and quench on the learned potential PET-MAD-S 1.6 (with VASP's single points, to correct its pressure), 6 runs (97 to 102 atoms): 3,414 to 7,618 s each on 4 vCPUs (AMD EPYC, Intel Xeon).", "r²SCAN+rVV10 relaxation in VASP, 6 runs (97 to 102 atoms): 201 to 536 s each on 16 vCPUs (AMD EPYC, Intel Xeon).", "r²SCAN response to a field in VASP, 4 runs (97 to 102 atoms): 532 to 1,075 s each on 16 vCPUs (AMD EPYC, Intel Xeon).", "r²SCAN+rVV10 force constants in VASP, 4 runs (97 to 102 atoms): 427 to 621 s each on 16 vCPUs (AMD EPYC, Intel Xeon).", "r²SCAN+rVV10 elastic constants in VASP, 6 runs (97 to 102 atoms): 605 to 947 s each on 16 vCPUs (AMD EPYC, Intel Xeon).", "HSE06 levels in VASP, 4 runs (97 to 102 atoms): 84 to 169 s each on 16 vCPUs (AMD EPYC).", "r²SCAN optical spectrum in VASP, 4 runs (97 to 102 atoms): 330 to 715 s each on 16 vCPUs (AMD EPYC, Intel Xeon)."]}